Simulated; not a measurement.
{"property": "capture of carriers at a defect's level", "host": "β-Si₃N₄", "formula": "Si3N4", "space_group": "P6_3/m", "defect": "Tc on a site of Si", "symbol": "Tc_Si", "level": "(-1/-2)", "series": ["Capture at the levels of Tc_Si in β-Si₃N₄", "Capture at the (-1/-2) level of Tc_Si in β-Si₃N₄, alone and with a neighbouring defect", "Capture at the (-1/-2) level of defects on a site of Si in β-Si₃N₄", "Capture at the (-1/-2) level of Tc on a cation's site, in several hosts"], "method": "Every value is calculated by DFT, and not measured, in our plane-wave PAW DFT code. Each is under its method's name: the screened hybrid HSE06; DD-r²SCAN, which is r²SCAN with a share of 1/ε∞ = 0.248 of unscreened exact exchange; the middle-range hybrid HISS; or plain r²SCAN, whose gap is too narrow. The cell has 168 sites, on r²SCAN's lattice, with one mean-value k-point and smooth cutoffs centred on 480 eV (HSE06 and HISS) and 510 eV (DD-r²SCAN and r²SCAN). Each charge's start came from a search of many sites, shapes and spins in r²SCAN and HSE06. HSE06 relaxed those starts. To find two states that a downhill path joins, one charge's structure is then given the other charge and relaxed. Each method relaxed both states at those spins, and followed each along the line through the minima, with closed shells kept unpolarised. Lower electronic states were searched for at both minima's structures, and not at the other points. The points take a looser SCF tolerance than the default, which moved a test's energy by under 0.2 meV. Where the carrier leaves its orbital on the defect, the difference of the two curves is extended as a straight line. Levels have Kumagai and Oba's correction (Phys. Rev. B 89, 195205), and count from that method's own band edges. The ions beyond the cell are added, as a second vibration that a point charge displaces, to the relaxation energies, Huang–Rhys factors, light, barriers and cross-sections. Cross-sections follow Alkauskas, Yan and Van de Walle (Phys. Rev. B 90, 075202), on each method's anharmonic curves. All take HSE06's electron–phonon coupling with the bands within 26 meV of the edge, uncorrected for the cell's charge, and a point charge's Sommerfeld factor at HSE06's harmonic mean mass. That analysis is by our own code. There is no spin–orbit coupling, dispersion term, vibrational entropy or narrowing of the gap by vibrations.", "lab_check": {"result": "This kind missed most of the marks that were set before it was compared with measurements. Only its levels passed. The figures are HSE06's, mostly for Si, Ge and GaN, and no gate oxide or silicon nitride was checked.", "levels": "Passed in HSE06 and DD-r²SCAN, and missed in the other two. 55 of 57 were found, and missed by 0.13 eV on average (10% of the gap), and by up to 0.67. DD-r²SCAN's missed by 0.13, HISS's by 0.18 and r²SCAN's by 0.28. Differences within a host missed by 0.14 eV, which is 90% of their mean size, though those over 0.2 eV had the right sign in 93% of pairs. The only three in oxides (Ga₂O₃ and ZnO) were all about 0.4 eV too shallow (34 to 71% of their depth). HSE06's gaps of GaN and AlN are 8% too narrow, and the other hybrids' 5 to 16% too wide. Oxides' gaps may be further off.", "relaxation_energies": "Missed. 20 were too large by 0.17 eV on average (53% of the measured mean), as an offset and not a factor, and the other hybrids' were larger still. In GaN about 0.07 eV of that comes from how the measured ones are defined. Changes within a host were good to 28%, and those over 0.1 eV had the right sign in 96% of pairs. Ten phonon energies were 37% too low, largely as they leave out the ions beyond the cell.", "light": "Missed. All 16 energies were too low, by 0.45 eV on average (17%; DD-r²SCAN's missed by 12% and HISS's by 11%) and by up to 1.3 in ZnO, though changes over 0.2 eV within a host all had the right sign. Ten widths in GaN were within 11% on average, but their order was unreliable.", "cross_sections": "Missed badly. 30 of 44 got a value. The 16 that release under three times their relaxation energy were off by a median factor of 10, and by up to 10⁵. The other 14 were off by a median factor of about 6,000, and by up to 10¹⁰ or more, nearly all too low, as were all 7 at attractive centres.", "barriers": "Missed. The cross-sections' own had a value for only 11, which missed by 0.02 eV on average, or as much as their size. Of the 16 classical barriers on the curves, 8 were under 0.1 eV, and the rest were 0.12 to 2.3 eV. So a high barrier or a small cross-section here doesn't show that the real capture is slow."}, "known_error": "A random sample, of 69 levels of 25 defects, was repeated in HSE06 in a cell about twice as large, at one k-point. In gaps over 2 eV the levels moved by 0.3% of the gap on average, the relaxation energies by 1.5% of their mean and the barriers by 5% of theirs. In narrower gaps those were 1.3%, 7% and 27%, the last mostly in a few cases. Cross-sections typically moved under twofold, but at worst by over 10⁵ (in Ge). By the later, fuller set of those repeats, about one in nine distances between the minima, and one in seven Huang–Rhys factors, moved by 10% or more. Searching 26 crossings in all coordinates changed their barriers by about 20% of their mean, and lowered 5 by over 0.1 eV. In a small cell, VASP's HSE06 repeated 172 sums of the two relaxation energies to 0.3% of their mean in the wider gaps, and to 0.5% in the narrower. In one more it ended in another electronic state, and was 55% higher. A barrier that rests on an extended curve is rough. Searching 47 defects again, with three times the random moves, found a state that was over 0.1 eV lower at 5 of their 154 stable charges (3%), all in oxides.", "definitions": "Q is the mass-weighted distance along the straight line from the higher charge's minimum (x = 0) to the lower's (x = 1). A charge's relaxation energy is its energy at the other's structure above its own minimum. Its phonon energy is from the cell's curvature along Q about that minimum, and its Huang–Rhys factor counts the phonons in its relaxation. A barrier on the curves is the least classical energy at which the two states meet, with the carrier at its band's edge. Tunnelling or a crossing off the line can make a real activation energy far lower, and a repulsive centre's field adds to it. Marcus's is (released − λ)²/4λ, for the mean relaxation energy λ, where the two are within twofold. A capture is inverted if it releases more than the final charge's relaxation energy. Light's energies are vertical ones, between the level and that band's edge. They're given where they lie in the gap and both charges keep the carrier on the defect, and don't show that it glows. A width is at half height, for a Gaussian. It takes one vibration along the line for all those in the cell, and so is narrower than they would give wherever soft and stiff ones both take part. A cross-section is for direct capture by many phonons alone, into one final structure, and is the coefficient over √(3kT/m), with the density-of-states mass. It leaves out capture through excited or hydrogen-like states, other vibrations, Auger capture and light, so a real one can be far larger. The carrier is taken to be in its band, though many oxides trap holes by themselves. A host's atom between the sites, with an empty site beside it, has sometimes just swung aside by about 1 Å, with its bonds whole. A small v is a vacancy.", "notes_with_values_in_HSE06_unless_they_name_another_method": ["Some of these results are doubtful; see the notes after them."], "band_gap_eV": {"HSE06": 5.77, "DD-r²SCAN": 6.95, "HISS": 6.62, "r²SCAN": 4.99}, "level_above_valence_band_eV": {"HSE06": 4.71, "DD-r²SCAN": 5.23, "HISS": 5.24, "r²SCAN": 4.09}, "distance_between_the_minima_u½Å": {"HSE06": 2.31, "DD-r²SCAN": 2.15, "HISS": 2.17, "r²SCAN": 2.4}, "longest_move_of_an_atom_Å": {"HSE06": 0.22, "DD-r²SCAN": 0.21, "HISS": 0.2, "r²SCAN": 0.23}, "part_of_each_relaxation_energy_from_ions_beyond_the_cell_eV": 0.21, "states": [{"charge": -1, "net_spin_μB": 0, "structure_in_HSE06": "One Tc lies 0.38 Å from a 4-fold site of Si, with 5 N at 1.88 to 2.57 Å.", "relaxation_energy_eV": {"HSE06": 0.92, "DD-r²SCAN": 0.95, "HISS": 0.96, "r²SCAN": 0.9}, "phonon_energy_meV": {"HSE06": 34, "DD-r²SCAN": 37, "HISS": 37, "r²SCAN": 32}, "Huang_Rhys_factor": {"HSE06": 23.0, "DD-r²SCAN": 22.0, "HISS": 22.0, "r²SCAN": 23.0}}, {"charge": -2, "net_spin_μB": 1, "structure_in_HSE06": "One Tc lies 0.53 Å from a 4-fold site of Si, with 5 N at 1.96 to 2.45 Å.", "relaxation_energy_eV": {"HSE06": 0.77, "DD-r²SCAN": 0.81, "HISS": 0.82, "r²SCAN": 0.73}, "phonon_energy_meV": {"HSE06": 31, "DD-r²SCAN": 35, "HISS": 35, "r²SCAN": 29}, "Huang_Rhys_factor": {"HSE06": 20.0, "DD-r²SCAN": 19.0, "HISS": 19.0, "r²SCAN": 20.0}}], "electron_capture": {"reaction": "Tc_Si(-1) + e⁻ → Tc_Si(-2)", "centre": "repulsive", "energy_released_eV": {"HSE06": 1.06, "DD-r²SCAN": 1.72, "HISS": 1.38, "r²SCAN": 0.9}, "barrier_rests_on_an_extended_curve_in": "HSE06, DD-r²SCAN, HISS and r²SCAN", "barrier_on_the_curves_eV": {"HSE06": 0.02, "HISS": 0.08, "r²SCAN": 0.0}, "Marcus's_barrier_eV": {"HSE06": 0.01, "DD-r²SCAN": 0.2, "HISS": 0.07, "r²SCAN": 0.0}, "emitted_light_eV": {"HSE06": 0.29, "DD-r²SCAN": 0.91, "HISS": 0.57, "r²SCAN": 0.16}, "absorbed_light_that_frees_the_carrier_eV": {"HSE06": 1.98, "DD-r²SCAN": 2.67, "HISS": 2.35, "r²SCAN": 1.8}, "direct_multiphonon_cross_section_at_300_K_cm²": {"HSE06": 1.1e-17, "DD-r²SCAN": 1.6e-19, "HISS": 2.6e-18, "r²SCAN": 1.6e-17}, "its_range_among_the_hybrids_in_decades": 1.8, "in_HSE06": {"coupling_eV_per_u½Å": 0.028, "coupling_taken_at": "Tc_Si(-2)", "Sommerfeld_factor_at_300_K": 0.0019, "coefficient_at_300_K_cm³_per_s": 1.5e-10, "cross_section_cm²": {"150 K": 1.5e-18, "450 K": 2.5e-17}, "its_activation_energy_near_300_K_eV": 0.06}}, "hole_capture": {"reaction": "Tc_Si(-2) + h⁺ → Tc_Si(-1)", "centre": "attractive", "energy_released_eV": {"HSE06": 4.71, "DD-r²SCAN": 5.23, "HISS": 5.24, "r²SCAN": 4.09}, "barrier_rests_on_an_extended_curve_in": "HSE06, HISS and r²SCAN", "barrier_on_the_curves_eV": {"HSE06": "over 2.5", "DD-r²SCAN": "over 2.5", "HISS": "over 2.5", "r²SCAN": "over 2.5"}, "Marcus's_barrier_eV": {"HSE06": "over 2.5", "DD-r²SCAN": "over 2.5", "HISS": "over 2.5", "r²SCAN": "over 2.5"}, "emitted_light_eV": {"HSE06": 3.78, "DD-r²SCAN": 4.28, "HISS": 4.28, "r²SCAN": 3.19}, "its_width_at_0_K_eV": {"HSE06": 0.54, "DD-r²SCAN": 0.55, "HISS": 0.56, "r²SCAN": 0.53}, "absorbed_light_that_frees_the_carrier_eV": {"HSE06": 5.48, "DD-r²SCAN": 6.04, "HISS": 6.06, "r²SCAN": 4.82}, "doubts_on_the_cross_section": "In HSE06 the capture releases over three times its relaxation energy, where one vibration gives far too little, and other routes usually take over. An attractive centre often captures much faster through its hydrogen-like states.", "direct_multiphonon_cross_section_at_300_K_cm²": {"HSE06": "under 1e-24", "DD-r²SCAN": "under 1e-24", "HISS": "under 1e-24", "r²SCAN": "under 1e-24"}, "in_HSE06": {"coupling_eV_per_u½Å": 0.04, "coupling_taken_at": "Tc_Si(-2)", "Sommerfeld_factor_at_300_K": 41.0}}, "agreement_between_methods": {"the_level_lies": {"in the gap's upper half": "HSE06, DD-r²SCAN, HISS and r²SCAN"}, "the_lower_barrier_on_the_curves_is": {"the electron's": "HSE06, DD-r²SCAN, HISS and r²SCAN"}, "the_electron's_capture_is": {"inverted": "HSE06, DD-r²SCAN, HISS and r²SCAN"}, "the_hole's_capture_is": {"inverted": "HSE06, DD-r²SCAN, HISS and r²SCAN"}, "range_of_λ_among_the_hybrids_as_percent_of_its_mean": 5}, "atoms_in_HSE06": {"orbital_that_takes_the_carrier": "By Löwdin's projections at x = 0.5 and one k-point, which can make like atoms differ, it has 64% on Tc1 (mostly d), 9% on N1 (mostly p) and 7% on N2 (mostly p), and 1% on the half of the atoms that is furthest from the defect.", "bonds_and_near_distances_that_change_most_Å_from_-1_to_-2": ["N5–Tc1 2.573 → 2.451", "N4–Tc1 2.094 → 2.200", "N1–Tc1 1.879 → 1.959", "N2–Tc1 1.969 → 2.046", "N3–Tc1 1.969 → 2.034", "Si1–N1 1.690 → 1.638"], "columns": "atom | place at x = 0, in Å from the defect's middle | move to x = 1, in Å | moments at x = 0 and 1, in μB | Bader charges likewise", "nearest_atoms": ["Tc1 | 0.00 0.00 0.00 | -0.08 0.13 -0.07 | 0.00 0.72 | 1.39 1.10", "N1 | 0.56 1.79 0.00 | 0.09 0.14 0.14 | 0.00 0.04 | -2.06 -2.21", "N2 | -0.55 -0.84 -1.69 | 0.01 -0.13 -0.04 | 0.00 0.04 | -2.15 -2.25", "N3 | -0.56 -0.84 1.69 | -0.01 0.01 -0.04 | 0.00 0.04 | -2.15 -2.21", "N4 | 1.89 -0.90 0.00 | 0.00 0.05 -0.01 | 0.00 0.01 | -2.16 -2.21", "N5 | -2.15 1.41 0.00 | -0.01 0.01 0.01 | 0.00 0.00 | -2.35 -2.37", "Si1 | 2.19 2.25 0.00 | 0.06 0.05 0.03 | 0.00 0.01 | 3.19 3.20"]}, "curves_in_HSE06": {"columns": "x | Q in u½Å | the cell's energy in eV above its own minimum, of Tc_Si(-1) | of Tc_Si(-2). Brackets mark a point that the curve leaves out, as one charge's electrons are changing their state there or before it, and a dash one that wasn't obtained.", "points": ["-1.88 | -4.35 | 2.592 | (3.864)", "-1.38 | -3.19 | 1.399 | (2.585)", "-0.90 | -2.09 | 0.601 | (1.647)", "-0.44 | -1.01 | 0.141 | (0.975)", "0.00 | 0.00 | 0.000 | (0.563)", "0.25 | 0.58 | 0.046 | 0.343", "0.50 | 1.15 | 0.181 | 0.154", "0.75 | 1.73 | 0.405 | 0.039", "1.00 | 2.31 | 0.717 | 0.000", "1.48 | 3.41 | 1.542 | 0.144", "1.97 | 4.55 | 2.709 | 0.605", "2.47 | 5.70 | 4.197 | 1.405", "2.99 | 6.89 | (6.052) | 2.605"]}, "host_crystal": {"primitive_cell_Å": ["0.0000 0.0000 -2.9061", "3.8027 -6.5865 0.0000", "-7.6055 0.0000 0.0000"], "supercell_matrix": [[0, 2, 1], [0, 1, -1], [-4, -1, 0]], "nearest_image_Å": 13.2, "means_over_directions_in_r²SCAN": {"optical_permittivity": 4.02, "static_permittivity": 7.75, "mean_longitudinal_optical_phonon_meV": 130}, "masses_of_one_band_and_valley_in_HSE06": {"electron": {"density_of_states": 0.71, "harmonic_mean": 0.47}, "hole": {"density_of_states": 1.0, "harmonic_mean": 0.96}}}, "notes_on_the_results": {"notes_with_values_in_HSE06_unless_they_name_another_method": ["At the other charge's structure Tc_Si(-1) has a lower electronic state than the one whose values are given: by 0.05 eV in DD-r²SCAN (net spin 0 μB).", "In HSE06, DD-r²SCAN, HISS and r²SCAN the carrier changes its orbital on the defect between the minima. The curves keep to one orbital, so barriers beyond that change are less sure."]}, "run_times": ["HSE06 relaxation and search for lower electronic states in our DFT code, 3 runs (168 atoms): 46 to 49 s each on one H100.", "HSE06 in our DFT code: both charges' relaxations, the points of both curves, and the searches for lower electronic states (168 atoms): 286 s on one H100.", "HSE06 relaxation of the perfect supercell, and band edges in the primitive cell, in our DFT code (168 atoms): 27 s on one H200.", "HSE06 electron–phonon couplings with the band edges in our DFT code (168 atoms): 116 s on one H100.", "DD-r²SCAN in our DFT code: both charges' relaxations, the points of both curves, and the searches for lower electronic states (168 atoms): 344 s on one H100.", "DD-r²SCAN relaxation of the perfect supercell, and band edges in the primitive cell, in our DFT code (168 atoms): 17 s on one H200.", "HISS in our DFT code: both charges' relaxations, the points of both curves, and the searches for lower electronic states (168 atoms): 333 s on one H100.", "HISS relaxation of the perfect supercell, and band edges in the primitive cell, in our DFT code (168 atoms): 37 s on one H200.", "r²SCAN in our DFT code: both charges' relaxations, the points of both curves, and the searches for lower electronic states (168 atoms): 1,787 s on 32 vCPUs (Intel Xeon).", "r²SCAN relaxation of the perfect supercell, and band edges in the primitive cell, in our DFT code (168 atoms): 12 s on 32 vCPUs (AMD EPYC)."]}